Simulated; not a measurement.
{"formula": "NaZnIn(SO4)3", "space_group": "R3c", "property": "orbital make-up of the electronic states", "method": {"name": "r²SCAN, with Löwdin's projections of the states", "program": "our DFT code", "known_error": "In our tests on 61 crystals, our DFT code and VASP agreed within 0.05 eV on a centre and 1 point on a share nine times in ten, but another choice of orbitals often changes a share by 10 to 60% of itself, and typically moves a centre by 0.1 eV, or by 0.3 for an early metal's d and 0.7 for a metal's p."}, "notes": ["Our DFT code projects the states on free atoms' orbitals, made orthogonal by Löwdin's method, and our own script averages over energy, so counts and shares are approximate.", "A shell's centre is the mean energy of the middle 80% of its filled states, over all its element's atoms, and its marks are the means around their 10% and 90% points. Its count includes its share of the bonds, so a formally empty shell has one too.", "What a shell has below the lowest energy that is counted, as in the 2s bands of N, O and F, is left out, so its count can be short.", "In our tests against measurement (in arXiv:1505.05245 and arXiv:2007.11150), r²SCAN put the d states of Zn and Cd 1.6 to 3.2 eV too high.", "Energies are from the valence-band top, and states are counted down to −12 eV, or −17 for Zn 3d and In 5s. A shell may have gaps between its marks, so its centre is a mean and needn't be a level. Weight in a distant band can pull a mark far out, and the centre too.", "The shares of the highest filled and the lowest empty state are means over any states that are degenerate with them. Those within 0.3 eV can differ, since a flatter band nearby can outweigh that state.", "The rest of the states lies in shells that aren't named, such as most elements' outer s, or in no orbital, as between the atoms. At the lowest empty state it is so large that the named shells are a poor description. Most metals' empty p shells aren't projected on, so their neighbours' counts and shares take in part of that weight.", "These states are calculated without spin–orbit coupling, which would split In 5p.", "The remaining notes are on the crystal's structure and ground state.", "The gap in r²SCAN is typically 20 to 30% too narrow, by our tests."], "values": {"filled_shells": {"Zn 3d": {"electrons_per_atom": 10.0, "centre_eV": -3.66, "lower_mark_eV": -5.1, "upper_mark_eV": -2.0}, "In 5s": {"electrons_per_atom": 0.5, "centre_eV": -7.62, "lower_mark_eV": -10.1, "upper_mark_eV": -2.8}, "In 5p": {"electrons_per_atom": 0.8, "centre_eV": -6.12, "lower_mark_eV": -9.4, "upper_mark_eV": -2.4}, "S 3p": {"electrons_per_atom": 1.2, "centre_eV": -6.11, "lower_mark_eV": -7.4, "upper_mark_eV": -3.1}, "O 2p": {"electrons_per_atom": 4.9, "centre_eV": -2.85, "lower_mark_eV": -7.2, "upper_mark_eV": -0.4}}, "shares_within_0.3_eV_of_the_valence_band_top_percent": {"O 2p": 95, "Zn 3d": 3, "the rest": 1}, "shares_within_0.3_eV_of_the_conduction_band_bottom_percent": {"In 5s": 49, "O 2p": 8, "S 3p": 4, "In 5p": 1, "the rest": 38}, "shares_of_the_highest_filled_state_percent": {"O 2p": 99, "the rest": 1}, "shares_of_the_lowest_empty_state_percent": {"In 5s": 48, "O 2p": 6, "S 3p": 4, "the rest": 41}}, "structure": {"cell": {"a": 8.679, "c": 22.238}, "sites": [["Na", "6a", 0, 0, -0.0008], ["Zn", "6a", 0, 0, 0.1445], ["In", "6a", 0, 0, 0.3487], ["S", "18b", 0.0038, 0.301, 0.2461], ["O", "18b", -0.0042, 0.182, 0.9133], ["O", "18b", -0.0033, 0.2007, 0.1926], ["O", "18b", 0.1332, 0.4474, 0.969], ["O", "18b", 0.1726, 0.4704, 0.2474]], "relaxed_in": "r²SCAN", "starting_structure": "a calculated one from the Materials Project"}, "ground_state": {"method": "r²SCAN", "program": "our DFT code", "energy_above_hull_meV_per_atom": 8, "magnetic_order": "none"}, "run_times": {"this_property": ["Our DFT code, r²SCAN single point with density of states (36 atoms, 4×4×4 k-mesh, 8×8×8 k-mesh for the density of states): 2.1 min on 16 vCPUs (Intel Xeon)."]}}